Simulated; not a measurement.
{"material": "amorphous SiO₂/largely crystalline HfO₂ with an oxide layer of 75% Sr and 25% Pr", "family": "dipole layers between amorphous silica and largely crystalline hafnia", "design": {"dopant": "Sr", "codopant": "Pr", "share": 25}, "added_cations_1e14_per_cm2": {"Pr": 1.81, "Sr": 5.44}, "method": "Learned potentials made this structure. NEP89 quenched the two films, and PET-MAD relaxed them, and then, with every mass set to 25 u, melted the middle of the stack at 5000 K, held it at 3200 K for 4.5 ps, cooled it to 1400 K in 9 ps and then to 100 K, and relaxed it. r²SCAN in our DFT code at 500 eV (PAW, Γ point, dipole correction) then relaxed it for up to 12 steps, towards 0.12 eV/Å. Atoms tagged 0 stayed where the potentials put them, and those tagged 2 moved as one body. The undoped stacks' and crystalline oxides' values were calculated beforehand in our DFT code, with the same PAW files. A threshold shift is the vacuum step of a blank, which is the same stack with a layer of HfO₂, less this stack's. The learned potential is poor for open 4f shells, so it melted La in place of Pr, and only the DFT relaxation tells the two apart. There Pr is trivalent, with its 4f electrons held in the core, so their levels are left out of the gap.", "check_against_measurements": "This method missed its check: for six elements, differences between mean shifts were 0.32 V off, where 0.25 was allowed and predicting no change gives 0.44. That supports a large change's direction, and not its size. The other quantities are unchecked. No measured shift was compared for Pr. Measured with Sr alone, in other stacks: the most negative of five caps of unknown dose (Kirsch et al., Applied Physics Letters, 2008), whose shifts were 0.25 to 0.6 V in size (Sivasubramani et al., VLSI Symposium 2007).", "limits": "There is no silicon channel, gate metal or fixed charge, and the layer was put at the interface by hand. The potentials have no explicit long-range electrostatics. PET-MAD's energies favour large dipoles more than r²SCAN's do, so it probably exaggerates differences between layers. The slab's free faces can set its gap. The melt's height is fixed by an assumed volume for each oxide, which the added thickness mostly repeats.", "note": "This is one small glass. Its step scatters from glass to glass by 0.6 to 1.2 V, depending on the layer, so only the mean of many is a prediction. A state's shares are as our DFT code divides it among the atoms, and another division would give other shares.", "caution": "Some of these results are doubtful; see the notes after them.", "zero_of_the_shifts": "The blank only adds HfO₂ to HfO₂, which should shift nothing, yet its vacuum step lies 0.26 ± 0.05 V from that of the stack with no layer, for an unknown cause. So the zero of these shifts is unsure by about that much, and those from the blank were mostly more negative than the measured ones.", "threshold_shift_of_all_cells_V": {"mean": -0.888, "standard_error": 0.077, "cells": 127, "mean_from_the_stack_with_no_layer": -0.621}, "r2SCAN": {"vacuum_step_hafnia_less_silica_eV": 0.001, "slab_gap_eV": 3.223, "highest_filled_state_shares": {"O": 0.93, "Si": 0.0, "Hf": 0.0, "Pr": 0.03, "Sr": 0.03}, "lowest_empty_state_shares": {"O": 0.68, "Si": 0.17, "Hf": 0.03, "Pr": 0.03, "Sr": 0.09}, "threshold_shift_V": -0.951, "largest_force_left_eV_per_angstrom": 0.086, "dopants": {"Pr": {"effective_coordination_number": 4.98, "oxygen_bond_angstrom": 2.416, "share_of_its_oxygens_on_Si": 0.55, "share_of_its_oxygens_on_Hf": 0.36}, "Sr": {"effective_coordination_number": 4.81, "oxygen_bond_angstrom": 2.487, "share_of_its_oxygens_on_Si": 0.63, "share_of_its_oxygens_on_Hf": 0.48}}, "Si_O_Si_bridges": 41, "oxygens_on_one_Si": 14, "O_O_bonds": 0}, "structure_from_the_learned_potentials": {"cell_angstrom": [10.5, 10.5, 29.0], "elements": "O O O O Si O O Si O O O Si O O Si O O Si O O O O O O O O O O Si O Si O Si O O Si O Si O O O O Si O Si O O Si O O Si Si Si O O Si O O O O O Si Si O Si Si O Si Si Si O O O O O O O O O O Hf Hf Hf Hf Hf O Hf O O Hf Hf O O O O O O O O Hf O O O Hf Hf O Hf O O Hf Hf O Hf O O Hf O O O O O O Hf O O Hf Hf Hf O O Hf Hf Hf O Hf O O O O O O O O O O Pr O Sr O Sr Sr O Sr Pr O O O Sr O Sr O", "tags": "01000010101100001000110010110110011101110110101010101000111111100011011021212121222121112212122222112212122111122221211112211211211122221111122111111111111111111", "positions_angstrom": [[1.927, 1.31, 7.539], [0.664, 5.486, 17.939], [3.949, 4.829, 5.768], [0.362, 1.265, 5.418], [1.901, 1.433, 5.906], [4.692, 8.739, 5.284], [9.698, 7.47, 16.546], [2.369, 4.428, 5.898], [5.393, 1.083, 11.966], [0.579, 6.617, 7.342], [3.584, 8.116, 12.452], [5.113, 7.808, 12.951], [9.398, 4.539, 7.119], [5.057, 4.369, 7.969], [8.849, 8.543, 5.964], [2.846, 0.21, 5.392], [2.574, 0.083, 12.309], [0.757, 1.27, 8.656], [10.086, 7.746, 5.243], [2.122, 8.178, 5.763], [0.988, 8.632, 12.416], [9.978, 5.04, 15.775], [7.41, 8.107, 5.331], [7.438, 3.297, 8.344], [3.277, 1.791, 10.521], [5.612, 6.641, 6.578], [4.849, 7.818, 9.317], [5.577, 2.83, 10.091], [5.364, 5.053, 6.538], [8.913, 1.529, 10.998], [7.197, 3.049, 14.559], [6.166, 9.104, 7.402], [8.04, 3.655, 6.867], [9.65, 4.068, 11.235], [0.638, 5.194, 9.438], [8.813, 7.779, 9.124], [9.86, 1.13, 7.851], [1.983, 1.064, 11.18], [7.942, 4.035, 13.537], [0.393, 2.662, 9.414], [2.357, 2.89, 5.345], [8.876, 8.53, 12.695], [0.32, 6.272, 16.462], [6.804, 4.389, 6.057], [10.091, 2.525, 10.829], [1.598, 4.3, 7.354], [9.839, 8.5, 10.171], [5.981, 8.136, 6.094], [5.841, 7.064, 11.652], [1.528, 5.65, 5.143], [4.856, 1.364, 10.505], [9.491, 1.085, 6.264], [6.133, 3.943, 9.075], [8.904, 10.156, 5.812], [3.611, 9.394, 7.59], [0.962, 7.053, 5.825], [5.921, 9.073, 13.469], [8.913, 6.168, 9.467], [7.305, 8.031, 9.692], [1.225, 0.321, 9.91], [5.116, 6.549, 13.982], [10.1, 8.102, 11.79], [6.071, 7.047, 10.062], [8.875, 8.168, 7.538], [4.966, 9.235, 8.481], [0.256, 5.11, 7.857], [6.303, 5.398, 9.885], [9.99, 5.48, 10.508], [3.306, 9.262, 5.991], [2.416, 9.103, 13.016], [5.126, 0.079, 9.454], [8.444, 2.309, 6.044], [2.503, 6.524, 23.794], [9.548, 0.438, 20.216], [2.499, 1.275, 23.797], [0.838, 0.037, 18.154], [6.001, 8.965, 23.853], [9.333, 7.801, 19.4], [4.248, 1.315, 21.843], [5.969, 8.2, 16.36], [9.502, 5.153, 22.323], [4.252, 2.568, 23.427], [0.752, 7.817, 23.425], [0.693, 6.696, 19.733], [7.75, 7.818, 23.425], [1.674, 6.504, 15.656], [9.756, 9.075, 17.853], [0.58, 2.966, 18.417], [7.75, 1.317, 21.842], [0.752, 2.567, 23.426], [0.803, 1.414, 19.732], [2.502, 8.965, 23.857], [3.91, 5.53, 18.003], [0.753, 4.039, 22.037], [0.747, 1.316, 21.841], [2.502, 3.716, 23.855], [9.5, 6.522, 23.795], [7.749, 6.567, 21.84], [4.016, 8.139, 18.06], [2.524, 9.282, 18.79], [6.0, 6.524, 23.795], [9.502, 3.713, 23.848], [6.238, 7.707, 19.198], [2.504, 10.403, 22.328], [8.095, 1.079, 16.408], [6.001, 1.275, 23.797], [6.001, 5.154, 22.324], [2.486, 2.648, 20.085], [9.616, 5.416, 20.274], [7.794, 6.369, 19.663], [4.267, 1.553, 19.623], [7.751, 9.29, 22.037], [6.001, 10.404, 22.327], [9.502, 8.962, 23.848], [6.002, 3.715, 23.852], [7.591, 1.073, 19.729], [4.249, 6.565, 21.838], [1.068, 8.041, 18.128], [9.902, 2.311, 15.915], [4.05, 0.09, 18.189], [5.952, 5.392, 20.168], [4.251, 4.038, 22.038], [4.251, 7.816, 23.425], [2.437, 0.171, 20.24], [7.876, 10.038, 18.247], [7.752, 2.568, 23.426], [5.819, 9.399, 17.894], [9.441, 3.77, 17.329], [4.251, 9.288, 22.038], [2.576, 7.848, 20.158], [2.404, 4.034, 18.603], [4.373, 6.718, 19.62], [9.503, 10.403, 22.325], [0.755, 9.29, 22.038], [2.502, 5.153, 22.325], [7.751, 4.04, 22.036], [5.913, 10.46, 20.118], [8.078, 5.146, 18.118], [6.072, 2.435, 19.606], [6.17, 0.516, 16.54], [5.59, 3.204, 14.389], [9.502, 1.271, 23.798], [0.75, 6.564, 21.84], [2.387, 5.347, 20.143], [10.299, 6.457, 11.745], [3.856, 7.118, 15.936], [2.73, 1.945, 14.71], [10.403, 3.682, 13.884], [3.839, 2.81, 18.019], [1.15, 0.642, 15.71], [7.583, 0.064, 12.219], [7.606, 1.45, 14.359], [5.822, 4.616, 12.49], [4.577, 1.005, 14.44], [0.888, 2.116, 11.853], [8.442, 2.131, 18.21], [2.637, 9.285, 14.6], [7.867, 8.009, 14.904], [9.302, 10.005, 16.046], [5.924, 3.994, 17.799], [7.56, 3.283, 16.14]]}, "structure_after_r2SCAN": {"cell_angstrom": [10.5, 10.5, 29.0], "elements": "O O O O Si O O Si O O O Si O O Si O O Si O O O O O O O O O O Si O Si O Si O O Si O Si O O O O Si O Si O O Si O O Si Si Si O O Si O O O O O Si Si O Si Si O Si Si Si O O O O O O O O O O Hf Hf Hf Hf Hf O Hf O O Hf Hf O O O O O O O O Hf O O O Hf Hf O Hf O O Hf Hf O Hf O O Hf O O O O O O Hf O O Hf Hf Hf O O Hf Hf Hf O Hf O O O O O O O O O O Pr O Sr O Sr Sr O Sr Pr O O O Sr O Sr O", "tags": "01000010101100001000110010110110011101110110101010101000111111100011011021212121222121112212122222112212122111122221211112211211211122221111122111111111111111111", "positions_angstrom": [[1.927, 1.31, 7.539], [0.289, 5.298, 17.826], [3.949, 4.829, 5.768], [0.362, 1.265, 5.418], [1.901, 1.433, 5.906], [4.692, 8.739, 5.284], [9.326, 7.282, 16.47], [2.369, 4.428, 5.898], [5.28, 1.081, 11.963], [0.579, 6.617, 7.342], [3.39, 7.998, 12.259], [4.887, 7.721, 12.873], [9.398, 4.539, 7.119], [5.057, 4.369, 7.969], [8.849, 8.543, 5.964], [2.846, 0.21, 5.392], [2.516, -0.022, 12.252], [0.757, 1.27, 8.656], [10.086, 7.746, 5.243], [2.122, 8.178, 5.763], [0.803, 8.625, 12.435], [9.627, 4.861, 15.675], [7.41, 8.107, 5.331], [7.438, 3.297, 8.344], [3.203, 1.757, 10.493], [5.612, 6.641, 6.578], [4.823, 7.8, 9.283], [5.512, 2.795, 10.048], [5.364, 5.053, 6.538], [8.861, 1.462, 10.992], [6.879, 2.905, 14.469], [6.166, 9.104, 7.402], [8.04, 3.655, 6.867], [9.58, 4.009, 11.193], [0.611, 5.179, 9.444], [8.768, 7.739, 9.113], [9.86, 1.13, 7.851], [1.925, 1.004, 11.167], [7.626, 3.878, 13.434], [0.373, 2.648, 9.417], [2.357, 2.89, 5.345], [8.685, 8.439, 12.655], [-0.043, 6.099, 16.361], [6.804, 4.389, 6.057], [10.033, 2.463, 10.809], [1.598, 4.3, 7.354], [9.769, 8.461, 10.17], [5.981, 8.136, 6.094], [5.723, 6.993, 11.63], [1.528, 5.65, 5.143], [4.785, 1.345, 10.492], [9.491, 1.085, 6.264], [6.121, 3.919, 9.076], [8.904, 10.156, 5.812], [3.611, 9.394, 7.59], [0.962, 7.053, 5.825], [5.666, 9.008, 13.378], [8.88, 6.119, 9.407], [7.26, 7.969, 9.679], [1.184, 0.278, 9.877], [4.823, 6.459, 13.893], [9.946, 8.044, 11.792], [6.014, 7.004, 10.057], [8.875, 8.168, 7.538], [4.966, 9.235, 8.481], [0.256, 5.11, 7.857], [6.277, 5.363, 9.882], [9.924, 5.429, 10.489], [3.306, 9.262, 5.991], [2.292, 8.991, 12.936], [5.113, 0.064, 9.455], [8.444, 2.309, 6.044], [2.11, 6.305, 23.679], [9.165, 0.209, 20.085], [2.106, 1.056, 23.682], [0.46, -0.155, 18.032], [5.608, 8.745, 23.738], [8.928, 7.606, 19.3], [3.855, 1.096, 21.728], [5.636, 8.042, 16.253], [9.109, 4.934, 22.208], [3.858, 2.349, 23.312], [0.359, 7.598, 23.309], [0.289, 6.49, 19.632], [7.357, 7.598, 23.309], [1.297, 6.391, 15.554], [9.372, 8.895, 17.769], [0.187, 2.779, 18.341], [7.357, 1.098, 21.727], [0.358, 2.348, 23.31], [0.417, 1.202, 19.625], [2.109, 8.746, 23.741], [3.535, 5.334, 17.864], [0.36, 3.819, 21.921], [0.354, 1.097, 21.726], [2.109, 3.497, 23.739], [9.107, 6.302, 23.68], [7.356, 6.348, 21.725], [3.638, 7.942, 17.933], [2.14, 9.069, 18.684], [5.606, 6.305, 23.679], [9.108, 3.494, 23.733], [5.842, 7.516, 19.087], [2.111, 10.184, 22.213], [7.734, 0.904, 16.329], [5.608, 1.056, 23.682], [5.608, 4.934, 22.208], [2.095, 2.442, 19.988], [9.224, 5.206, 20.152], [7.396, 6.183, 19.554], [3.874, 1.344, 19.526], [7.358, 9.071, 21.922], [5.608, 10.185, 22.212], [9.109, 8.742, 23.733], [5.609, 3.496, 23.736], [7.201, 0.869, 19.627], [3.856, 6.346, 21.722], [0.658, 7.849, 18.066], [9.56, 2.112, 15.85], [3.663, -0.107, 18.088], [5.556, 5.19, 20.043], [3.858, 3.819, 21.922], [3.858, 7.596, 23.31], [2.042, -0.038, 20.126], [7.474, 9.869, 18.118], [7.359, 2.349, 23.31], [5.428, 9.221, 17.785], [9.07, 3.603, 17.25], [3.858, 9.069, 21.923], [2.208, 7.646, 20.049], [2.015, 3.818, 18.508], [3.985, 6.51, 19.5], [9.11, 10.184, 22.21], [0.362, 9.07, 21.923], [2.109, 4.934, 22.209], [7.358, 3.821, 21.92], [5.53, 10.247, 19.998], [7.693, 4.986, 17.998], [5.679, 2.219, 19.527], [5.778, 0.387, 16.42], [5.271, 3.064, 14.306], [9.109, 1.052, 23.682], [0.357, 6.345, 21.725], [2.006, 5.144, 20.024], [10.183, 6.409, 11.729], [3.528, 6.873, 15.865], [2.397, 1.74, 14.644], [10.102, 3.465, 13.868], [3.464, 2.611, 17.94], [0.817, 0.418, 15.593], [7.43, -0.008, 12.18], [7.282, 1.307, 14.28], [5.504, 4.505, 12.435], [4.348, 0.841, 14.376], [0.821, 2.04, 11.829], [8.046, 1.97, 18.124], [2.569, 9.096, 14.514], [7.547, 7.833, 14.822], [8.919, 9.814, 15.952], [5.561, 3.764, 17.726], [7.235, 3.137, 16.044]]}, "notes_on_the_results": {"known_limit": "Where our DFT code holds a lanthanide's 4f shell in the core, it uses pslibrary's PAW files with an added f projector. That projector was set by agreement with VASP, so a repeat in VASP isn't wholly independent. "}, "run_times": ["melt and quench of 2 cells with the learned potential PET-MAD, 64 runs (161 atoms): 2,069 to 5,123 s each on 4 vCPUs (AMD EPYC, Intel Xeon).", "r²SCAN relaxation in our DFT code, 127 runs (161 atoms): 134 to 1,292 s each on 16 vCPUs (AMD EPYC, Intel Xeon).", "HSE06 single point in our DFT code, 4 runs (161 atoms): 418 to 782 s each on 16 vCPUs (AMD EPYC, Intel Xeon)."]}